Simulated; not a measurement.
{"formula": "Pd15CuIn4", "space_group": "P4/mmm", "property": "orbital make-up of the electronic states", "method": {"name": "r²SCAN, with Löwdin's projections of the states", "program": "our DFT code", "known_error": "In our tests on 61 crystals, our DFT code and VASP agreed within 0.05 eV on a centre and 1 point on a share nine times in ten, but another choice of orbitals often changes a share by 10 to 60% of itself, and typically moves a centre by 0.1 eV, or by 0.3 for an early metal's d and 0.7 for a metal's p."}, "notes": ["Our DFT code projects the states on free atoms' orbitals, made orthogonal by Löwdin's method, and our own script averages over energy, so counts and shares are approximate.", "A shell's centre is the mean energy of the middle 80% of its filled states, over all its element's atoms, and its marks are the means around their 10% and 90% points. Its count includes its share of the bonds, so a formally empty shell has one too.", "Energies are from the Fermi level, and states are counted down to −12 eV, or −17 for In 5s and In 5p. A shell may have gaps between its marks, so its centre is a mean and needn't be a level. Weight in a distant band can pull a mark far out, and the centre too.", "Densities of states are of both spins, and are converged to about 5%, except beside narrow peaks and in dips. Those at the Fermi level are averaged over about 0.1 eV, so beside a steep edge they take in its tail.", "The rest of the states lies in shells that aren't named, such as most elements' outer s, or in no orbital, as between the atoms. Most metals' empty p shells aren't projected on, so their neighbours' counts and shares take in part of that weight.", "These states are calculated without spin–orbit coupling, which would split In 5p."], "structure": {"cell": {"a": 3.99, "c": 19.622}, "sites": [["Pd", "1a", 0, 0, 0], ["Pd", "2e", 0, 0.5, 0.5], ["Pd", "2g", 0, 0, 0.1928], ["Pd", "2g", 0, 0, 0.3972], ["Pd", "4i", 0, 0.5, 0.0925], ["Pd", "4i", 0, 0.5, 0.2952], ["Cu", "1c", 0.5, 0.5, 0], ["In", "2h", 0.5, 0.5, 0.1943], ["In", "2h", 0.5, 0.5, 0.3981]], "relaxed_in": "r²SCAN", "starting_structure": "a calculated one from the Alexandria database"}, "values": {"filled_shells": {"Pd 4d": {"electrons_per_atom": 9.4, "centre_eV": -2.53, "lower_mark_eV": -4.4, "upper_mark_eV": -0.7}, "Cu 3d": {"electrons_per_atom": 9.7, "centre_eV": -2.27, "lower_mark_eV": -3.8, "upper_mark_eV": -1.0}, "In 5s": {"electrons_per_atom": 1.1, "centre_eV": -6.1, "lower_mark_eV": -7.8, "upper_mark_eV": -0.8}, "In 5p": {"electrons_per_atom": 1.9, "centre_eV": -3.65, "lower_mark_eV": -5.7, "upper_mark_eV": -1.2}}, "states_at_the_fermi_level_per_eV_per_atom": 0.67, "mean_states_per_eV_per_atom_in_ranges_from_the_fermi_level": {"−1.5 to 0 eV": 1.42, "−0.3 to 0 eV": 0.99, "0 to 0.3 eV": 0.56, "0 to 1.5 eV": 0.29}, "shares_at_the_fermi_level_percent": {"Pd 4d": 79, "In 5s": 4, "In 5p": 4, "Cu 3d": 1, "the rest": 11}, "states_at_the_fermi_level_per_eV_per_atom_of_its_element": {"Pd 4d": 0.71, "Cu 3d": 0.16, "In 5s": 0.15, "In 5p": 0.14}}, "ground_state": {"method": "r²SCAN", "program": "our DFT code", "energy_above_hull_meV_per_atom": 33, "magnetic_order": "none"}, "notes_on_the_results": {"notes": ["Within 1.5 eV of the Fermi level the density of states, per eV and atom and averaged over about 0.1 eV, is highest (2.66) at the lower end of that range. Within 1.5 eV of the Fermi level it is lowest (0.17) at +0.85 eV."]}, "run_times": {"this_property": ["Our DFT code, r²SCAN single point with density of states (20 atoms, 243 k-points, 1,156-point k-mesh for the density of states): 2.0 min on 16 vCPUs (Intel Xeon)."]}}